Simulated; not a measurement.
{"material": "amorphous SiO₂/largely crystalline HfO₂ with an oxide layer of 75% La and 25% Nb", "family": "dipole layers between amorphous silica and largely crystalline hafnia", "design": {"dopant": "Nb", "codopant": "La", "share": 75}, "added_cations_1e14_per_cm2": {"La": 5.44, "Nb": 1.81}, "method": "Learned potentials made this structure. NEP89 quenched the two films, and PET-MAD relaxed them, and then, with every mass set to 25 u, melted the middle of the stack at 5000 K, held it at 3200 K for 4.5 ps, cooled it to 1400 K in 9 ps and then to 100 K, and relaxed it. r²SCAN at 500 eV (PAW, Γ point, dipole correction) then relaxed it for up to 12 steps, towards 0.12 eV/Å. Atoms tagged 0 stayed where the potentials put them, and those tagged 2 moved as one body. The undoped stacks' and crystalline oxides' values were calculated beforehand in the DFT code, with the same PAW files. A threshold shift is the vacuum step of a blank, which is the same stack with a layer of HfO₂, less this stack's.", "check_against_measurements": "This method missed its check: for six elements, differences between mean shifts were 0.32 V off, where 0.25 was allowed and predicting no change gives 0.44. That supports a large change's direction, and not its size. The other quantities are unchecked. No measured shift was compared for Nb.", "limits": "There is no silicon channel, gate metal or fixed charge, and the layer was put at the interface by hand. The potentials have no explicit long-range electrostatics. PET-MAD's energies favour large dipoles more than r²SCAN's do, so it probably exaggerates differences between layers. The slab's free faces can set its gap. The melt's height is fixed by an assumed volume for each oxide, which the added thickness mostly repeats.", "note": "This is one small glass. Its step scatters from glass to glass by 0.6 to 1.2 V, depending on the layer, so only the mean of many is a prediction. A state's shares are as the DFT code divides it among the atoms, and another division would give other shares.", "zero_of_the_shifts": "The blank only adds HfO₂ to HfO₂, which should shift nothing, yet its vacuum step lies 0.26 ± 0.05 V from that of the stack with no layer, for an unknown cause. So the zero of these shifts is unsure by about that much, and those from the blank were mostly more negative than the measured ones.", "threshold_shift_of_all_cells_V": {"mean": -0.548, "standard_error": 0.065, "cells": 128, "mean_from_the_stack_with_no_layer": -0.283}, "r2SCAN": {"vacuum_step_hafnia_less_silica_eV": -0.207, "slab_gap_eV": 3.849, "highest_filled_state_shares": {"O": 0.93, "Si": 0.0, "Hf": 0.06, "Nb": 0.0, "La": 0.01}, "lowest_empty_state_shares": {"O": 0.27, "Si": 0.03, "Hf": 0.07, "Nb": 0.04, "La": 0.59}, "threshold_shift_V": -0.791, "largest_force_left_eV_per_angstrom": 0.481, "dopants": {"La": {"effective_coordination_number": 6.34, "oxygen_bond_angstrom": 2.469, "share_of_its_oxygens_on_Si": 0.47, "share_of_its_oxygens_on_Hf": 0.5}, "Nb": {"effective_coordination_number": 3.8, "oxygen_bond_angstrom": 1.857, "share_of_its_oxygens_on_Si": 0.33, "share_of_its_oxygens_on_Hf": 0.22}}, "Si_O_Si_bridges": 41, "oxygens_on_one_Si": 14, "O_O_bonds": 0}, "structure_from_the_learned_potentials": {"cell_angstrom": [10.5, 10.5, 30.0], "elements": "O O Si Si Si Si O Si O O O Si O O O O O O O O Si Si Si Si O O O O O O O Si O O O O O O Si O Si O O O Si Si Si Si O O Si Si Si O O O Si O O O O O O Si Si Si O O O O O O Hf O O O Hf O Hf O O Hf Hf O Hf O O O O Hf O Hf Hf O O O O O O O O O O O O O O O O Hf O O Hf Hf O Hf O O O O Hf Hf Hf O Hf Hf Hf Hf O O O O O O Hf O O O O Hf Hf O O Hf O Nb La La O O O O Nb O O O O La La O O O O La O La", "tags": "0100001111100111010100100100001000100110110110111110111110110001001100001121112222212221222111221122212121111112122221121212122112112221121121211111111111111111111111", "positions_angstrom": [[1.488, 1.186, 7.211], [4.145, 1.16, 10.678], [5.208, 3.607, 6.555], [2.001, 6.512, 8.776], [0.108, 1.765, 7.905], [2.524, 10.424, 6.985], [4.928, 3.572, 15.192], [5.545, 3.648, 13.735], [3.833, 0.332, 13.361], [6.178, 0.184, 12.44], [8.252, 5.179, 12.02], [10.142, 4.735, 8.205], [2.964, 9.984, 8.504], [10.434, 1.024, 12.292], [4.412, 9.269, 10.294], [7.344, 8.364, 10.889], [0.076, 7.246, 5.411], [8.478, 0.418, 10.675], [6.92, 10.474, 6.424], [0.709, 9.076, 13.615], [5.449, 0.636, 6.757], [6.545, 5.991, 6.697], [4.26, 5.526, 11.746], [3.738, 6.014, 6.42], [5.057, 3.62, 8.171], [6.78, 4.004, 10.194], [7.717, 6.801, 5.941], [5.443, 2.107, 6.078], [2.614, 6.814, 5.587], [1.752, 9.341, 6.053], [2.492, 7.292, 10.07], [5.653, 4.68, 9.235], [9.348, 0.839, 7.396], [1.266, 7.563, 7.78], [5.728, 10.17, 16.884], [9.539, 5.99, 7.385], [3.376, 6.123, 8.005], [4.8, 7.051, 11.448], [10.21, 8.518, 12.388], [9.103, 8.836, 6.526], [8.406, 9.32, 10.213], [0.129, 1.678, 9.547], [10.342, 3.314, 7.425], [7.225, 3.558, 13.874], [8.324, 4.821, 13.63], [9.23, 7.217, 6.341], [4.802, 1.001, 12.215], [7.286, 10.171, 16.304], [4.429, 4.862, 10.294], [9.192, 4.583, 9.494], [9.743, 1.443, 10.902], [4.172, 0.146, 9.382], [3.605, 8.072, 10.954], [9.948, 8.873, 10.774], [0.373, 6.994, 12.294], [2.76, 8.239, 12.326], [1.912, 6.894, 12.837], [7.96, 9.428, 8.621], [8.878, 2.782, 11.326], [9.77, 4.363, 14.123], [6.523, 4.466, 6.129], [3.907, 4.44, 5.992], [3.986, 0.092, 6.238], [8.284, 4.166, 10.734], [1.427, 7.761, 6.163], [8.323, 10.082, 7.194], [5.232, 5.075, 12.966], [2.721, 5.59, 12.223], [5.176, 6.732, 6.23], [1.083, 5.178, 8.816], [6.45, 5.825, 8.347], [5.37, 0.556, 8.377], [7.244, 2.113, 20.504], [0.194, 3.187, 18.774], [7.362, 4.341, 22.766], [2.276, 2.985, 20.079], [5.564, 10.024, 19.056], [9.085, 5.708, 20.928], [7.363, 8.121, 24.145], [0.368, 6.875, 22.564], [3.863, 4.346, 22.776], [5.613, 5.457, 23.05], [3.861, 8.124, 24.151], [2.018, 8.104, 20.031], [5.613, 0.213, 23.058], [0.363, 4.345, 22.776], [9.112, 1.576, 24.538], [8.796, 4.444, 16.887], [2.112, 1.58, 24.545], [3.862, 2.876, 24.169], [5.613, 1.578, 24.536], [0.462, 7.014, 20.499], [7.476, 7.023, 20.426], [2.06, 0.575, 20.946], [2.113, 9.273, 24.582], [2.112, 4.025, 24.589], [5.435, 2.954, 20.631], [9.046, 0.495, 20.928], [9.109, 4.021, 24.587], [0.365, 9.599, 22.766], [3.855, 1.627, 22.582], [6.164, 5.587, 16.605], [2.111, 6.83, 24.529], [3.97, 0.784, 18.788], [7.361, 1.623, 22.58], [8.801, 8.898, 13.097], [2.116, 5.624, 20.857], [7.048, 8.839, 19.799], [1.881, 3.179, 14.248], [4.692, 9.772, 15.009], [3.09, 10.273, 15.928], [3.851, 6.875, 22.565], [8.846, 9.913, 19.198], [0.364, 8.123, 24.15], [5.615, 9.269, 24.577], [2.113, 0.219, 23.063], [7.363, 9.596, 22.759], [9.808, 7.121, 16.015], [7.998, 6.284, 18.642], [3.861, 9.6, 22.766], [8.039, 6.229, 16.639], [0.362, 2.876, 24.17], [3.835, 1.801, 20.53], [9.114, 6.826, 24.517], [0.358, 1.755, 20.366], [9.113, 5.456, 23.049], [2.112, 5.463, 23.054], [3.773, 6.862, 20.194], [5.544, 0.379, 20.919], [5.616, 4.022, 24.588], [7.275, 0.843, 18.876], [3.555, 5.64, 18.598], [5.611, 6.828, 24.516], [0.364, 1.628, 22.583], [7.362, 2.874, 24.166], [5.648, 6.215, 20.771], [9.122, 3.008, 20.704], [9.111, 9.266, 24.575], [1.813, 4.462, 16.766], [9.128, 4.423, 19.185], [9.114, 0.213, 23.059], [8.241, 9.315, 17.256], [7.361, 6.869, 22.562], [1.841, 4.52, 18.853], [4.683, 7.885, 14.738], [0.818, 8.048, 15.593], [2.178, 9.741, 18.226], [6.712, 3.134, 16.874], [0.073, 2.05, 15.731], [4.393, 8.413, 19.039], [7.708, 1.176, 15.841], [0.293, 5.796, 18.907], [0.627, 3.714, 15.395], [5.072, 2.548, 12.658], [7.796, 6.122, 14.411], [0.563, 9.745, 16.186], [9.461, 8.247, 20.124], [6.744, 7.789, 12.964], [1.54, 0.733, 14.326], [2.095, 7.654, 16.884], [1.951, 6.716, 14.437], [6.916, 9.527, 14.822], [0.134, 0.34, 18.905], [3.87, 6.004, 16.154], [7.34, 3.539, 18.975], [8.17, 0.742, 13.457]]}, "structure_after_r2SCAN": {"cell_angstrom": [10.5, 10.5, 30.0], "elements": "O O Si Si Si Si O Si O O O Si O O O O O O O O Si Si Si Si O O O O O O O Si O O O O O O Si O Si O O O Si Si Si Si O O Si Si Si O O O Si O O O O O O Si Si Si O O O O O O Hf O O O Hf O Hf O O Hf Hf O Hf O O O O Hf O Hf Hf O O O O O O O O O O O O O O O O Hf O O Hf Hf O Hf O O O O Hf Hf Hf O Hf Hf Hf Hf O O O O O O Hf O O O O Hf Hf O O Hf O Nb La La O O O O Nb O O O O La La O O O O La O La", "tags": "0100001111100111010100100100001000100110110110111110111110110001001100001121112222212221222111221122212121111112122221121212122112112221121121211111111111111111111111", "positions_angstrom": [[1.488, 1.186, 7.211], [4.088, 1.24, 10.582], [5.208, 3.607, 6.555], [2.001, 6.512, 8.776], [0.108, 1.765, 7.905], [2.524, 10.424, 6.985], [5.022, 3.132, 14.974], [5.608, 3.61, 13.598], [3.674, 0.722, 13.23], [5.94, 0.037, 12.352], [8.216, 5.326, 11.895], [10.142, 4.735, 8.205], [2.964, 9.984, 8.504], [10.325, 1.103, 12.256], [4.411, 9.293, 10.299], [7.345, 8.386, 10.836], [0.076, 7.246, 5.411], [8.362, 0.521, 10.608], [6.92, 10.474, 6.424], [0.679, 9.288, 13.506], [5.449, 0.636, 6.757], [6.545, 5.991, 6.697], [4.154, 5.557, 11.733], [3.738, 6.014, 6.42], [5.057, 3.62, 8.171], [6.765, 3.991, 10.17], [7.717, 6.801, 5.941], [5.443, 2.107, 6.078], [2.614, 6.814, 5.587], [1.752, 9.341, 6.053], [2.482, 7.335, 10.04], [5.653, 4.68, 9.235], [9.348, 0.839, 7.396], [1.266, 7.563, 7.78], [5.592, 10.691, 16.69], [9.539, 5.99, 7.385], [3.376, 6.123, 8.005], [4.736, 7.071, 11.461], [10.146, 8.728, 12.332], [9.103, 8.836, 6.526], [8.371, 9.395, 10.2], [0.105, 1.705, 9.54], [10.342, 3.314, 7.425], [7.254, 3.794, 13.804], [8.289, 5.082, 13.518], [9.23, 7.217, 6.341], [4.757, 1.09, 12.095], [7.161, 10.518, 16.143], [4.41, 4.89, 10.286], [9.171, 4.596, 9.461], [9.665, 1.504, 10.857], [4.172, 0.146, 9.382], [3.569, 8.113, 10.949], [9.936, 9.067, 10.71], [0.276, 7.187, 12.225], [2.706, 8.344, 12.289], [1.799, 7.039, 12.803], [7.96, 9.428, 8.621], [8.838, 2.855, 11.312], [9.765, 4.727, 13.987], [6.523, 4.466, 6.129], [3.907, 4.44, 5.992], [3.986, 0.092, 6.238], [8.255, 4.231, 10.703], [1.427, 7.761, 6.163], [8.323, 10.082, 7.194], [5.037, 5.008, 12.97], [2.608, 5.722, 12.183], [5.176, 6.732, 6.23], [1.083, 5.178, 8.816], [6.45, 5.825, 8.347], [5.37, 0.556, 8.377], [6.899, 2.716, 20.29], [-0.111, 3.778, 18.608], [6.99, 4.979, 22.544], [1.946, 3.602, 19.943], [5.232, 10.626, 18.832], [8.726, 6.316, 20.706], [6.991, 8.76, 23.923], [-0.005, 7.513, 22.341], [3.49, 4.985, 22.553], [5.241, 6.096, 22.827], [3.488, 8.763, 23.929], [1.643, 8.713, 19.828], [5.241, 0.852, 22.836], [-0.01, 4.984, 22.553], [8.74, 2.214, 24.316], [8.571, 4.911, 16.748], [1.739, 2.219, 24.323], [3.49, 3.515, 23.947], [5.24, 2.216, 24.313], [0.097, 7.602, 20.281], [7.114, 7.615, 20.192], [1.718, 1.175, 20.712], [1.74, 9.911, 24.36], [1.74, 4.664, 24.366], [5.086, 3.558, 20.414], [8.674, 1.121, 20.724], [8.737, 4.659, 24.365], [-0.007, 10.238, 22.543], [3.483, 2.266, 22.36], [5.921, 5.823, 16.271], [1.739, 7.469, 24.306], [3.644, 1.382, 18.542], [6.989, 2.261, 22.358], [8.732, 9.136, 13.01], [1.75, 6.249, 20.658], [6.686, 9.438, 19.597], [1.904, 3.499, 14.081], [4.536, 10.198, 14.886], [2.92, 10.65, 15.784], [3.478, 7.514, 22.343], [8.522, 10.492, 19.042], [-0.008, 8.761, 23.928], [5.242, 9.907, 24.355], [1.74, 0.857, 22.841], [6.99, 10.234, 22.537], [9.545, 7.53, 15.846], [7.604, 6.829, 18.41], [3.489, 10.238, 22.543], [7.753, 6.622, 16.429], [-0.01, 3.514, 23.948], [3.502, 2.398, 20.305], [8.742, 7.464, 24.295], [0.021, 2.354, 20.159], [8.74, 6.095, 22.827], [1.74, 6.101, 22.832], [3.417, 7.501, 20.034], [5.199, 0.987, 20.687], [5.243, 4.661, 24.366], [6.96, 1.445, 18.628], [3.254, 6.231, 18.486], [5.238, 7.467, 24.294], [-0.008, 2.266, 22.36], [6.99, 3.512, 23.944], [5.284, 6.838, 20.575], [8.786, 3.613, 20.521], [8.739, 9.904, 24.353], [1.742, 4.89, 16.653], [8.799, 5.001, 19.007], [8.742, 0.851, 22.836], [8.055, 9.708, 17.167], [6.989, 7.508, 22.339], [1.523, 5.109, 18.706], [4.503, 8.3, 14.675], [0.581, 8.421, 15.46], [1.849, 10.308, 18.051], [6.67, 3.371, 16.672], [0.1, 2.508, 15.675], [4.038, 9.026, 18.825], [7.737, 1.445, 15.61], [-0.039, 6.379, 18.69], [0.675, 4.131, 15.207], [5.479, 2.512, 12.413], [7.686, 6.382, 14.225], [0.302, 10.15, 15.974], [9.082, 8.829, 19.966], [6.593, 8.059, 12.911], [1.384, 1.081, 14.207], [1.844, 8.113, 16.771], [1.755, 6.882, 14.406], [6.792, 9.788, 14.724], [-0.206, 0.924, 18.716], [3.679, 6.558, 16.163], [7.015, 4.112, 18.783], [7.954, 0.968, 13.289]]}, "run_times": ["melt and quench of 2 cells with the learned potential PET-MAD, 64 runs (166 atoms): 2,450 to 6,468 s each on 4 vCPUs (AMD EPYC, Intel Xeon).", "r²SCAN relaxation, 128 runs (166 atoms): 124 to 1,191 s each on 16 vCPUs (AMD EPYC, Intel Xeon).", "HSE06 single point, 4 runs (166 atoms): 526 to 824 s each on 16 vCPUs (AMD EPYC, Intel Xeon)."]}